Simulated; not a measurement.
{"formula": "(C2H10N2)Br2", "space_group": "C2/m", "property": "orbital make-up of the electronic states", "method": {"name": "r²SCAN+rVV10, with Löwdin's projections of the states", "program": "our DFT code", "known_error": "In our tests on 61 crystals, our DFT code and VASP agreed within 0.05 eV on a centre and 1 point on a share nine times in ten, but another choice of orbitals often changes a share by 10 to 60% of itself, and typically moves a centre by 0.1 eV, or by 0.3 for an early metal's d and 0.7 for a metal's p."}, "notes": ["Our DFT code projects the states on free atoms' orbitals, made orthogonal by Löwdin's method, and our own script averages over energy, so counts and shares are approximate.", "A shell's centre is the mean energy of the middle 80% of its filled states, over all its element's atoms, and its marks are the means around their 10% and 90% points. Its count includes its share of the bonds, so a formally empty shell has one too.", "What a shell has below the lowest energy that is counted, as in the 2s bands of N, O and F, is left out, so its count can be short.", "Energies are from the valence-band top, and states are counted down to −12 eV. A shell may have gaps between its marks, so its centre is a mean and needn't be a level. Weight in a distant band can pull a mark far out, and the centre too.", "The shares of the highest filled and the lowest empty state are means over any states that are degenerate with them. Those within 0.3 eV can differ, since a flatter band nearby can outweigh that state.", "These states are calculated without spin–orbit coupling, which would split Br 4p.", "The remaining notes are on the crystal's structure and ground state.", "In a crystal of molecules, the gap in r²SCAN+rVV10 was typically 35 to 45% narrower than by G₀W₀ in our tests."], "caution": "Some of these results are doubtful; see the notes after them.", "structure": {"cell": {"a": 15.102, "b": 4.742, "c": 4.768, "beta": 101.08}, "sites": [["C", "4i", 0.0283, 0, 0.1498], ["H", "4i", 0.1654, 0, 0.3338], ["H", "8j", 0.0154, 0.1875, 0.2683], ["H", "8j", 0.1421, 0.1753, 0.0248], ["N", "4i", 0.1254, 0, 0.1342], ["Br", "4i", 0.3485, 0, 0.328]], "relaxed_in": "r²SCAN+rVV10", "starting_structure": "a measured one from the Crystallography Open Database"}, "values": {"filled_shells": {"C 2p": {"electrons_per_atom": 2.9, "centre_eV": -5.42, "lower_mark_eV": -8.8, "upper_mark_eV": -3.3}, "H 1s": {"electrons_per_atom": 0.6, "centre_eV": -6.24, "lower_mark_eV": -9.6, "upper_mark_eV": -3.2}, "N 2p": {"electrons_per_atom": 3.9, "centre_eV": -7.55, "lower_mark_eV": -9.2, "upper_mark_eV": -4.8}, "Br 4p": {"electrons_per_atom": 5.7, "centre_eV": -0.42, "lower_mark_eV": -0.9, "upper_mark_eV": -0.1}}, "shares_within_0.3_eV_of_the_valence_band_top_percent": {"Br 4p": 95, "N 2p": 2, "C 2p": 2, "H 1s": 1, "the rest": 1}, "shares_within_0.3_eV_of_the_conduction_band_bottom_percent": {"H 1s": 41, "C 2p": 11, "N 2p": 2, "Br 4p": 1, "the rest": 45}, "shares_of_the_highest_filled_state_percent": {"Br 4p": 98, "N 2p": 1, "the rest": 1}, "shares_of_the_lowest_empty_state_percent": {"H 1s": 41, "C 2p": 11, "N 2p": 2, "the rest": 46}}, "ground_state": {"method": "r²SCAN+rVV10", "program": "our DFT code", "energy_above_hull_meV_per_atom": 79, "magnetic_order": "none"}, "notes_on_the_results": {"notes": ["The rest of the states lies in shells that aren't named, such as most elements' outer s, or in no orbital, as between the atoms. At the conduction-band bottom it is so large that the named shells are a poor description."]}, "run_times": {"this_property": ["Our DFT code, r²SCAN+rVV10 single point with density of states (16 atoms, 6×6×6 k-mesh, 12×12×12 k-mesh for the density of states): 13 s on 16 vCPUs (AMD EPYC)."]}}